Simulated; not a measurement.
{"formula": "Y2Te4O11", "space_group": "C2/c", "property": "lattice thermal conductivity", "of": {"temperature_K": 300}, "method": {"name": "the phonons' Boltzmann equation with three-phonon, four-phonon and isotope scattering, and wave-like tunnelling between branches, on forces from r²SCAN", "program": "The DFT code, phono3py 4.13 and FourPhonon 1.3, with our own scripts for the force constants", "known_error": "In our test of r²SCAN near 300 K on 44 crystals that are bonded in three dimensions, it lay typically 13% above single crystals' measured values and 50% above polycrystals', and one in ten was off by a factor of 2."}, "notes": ["The crystal is taken as perfectly ordered, and any mixing of its elements on one kind of site, as in a solid solution, would usually lower the conductivity, and greatly if their masses differ widely.", "The conductivity is a mean over directions, for the perfect lattice as it is at 0 K, whether or not that survives to this temperature.", "The force constants were fitted to the forces in 70 randomly displaced supercells, with Born charges found by perturbation theory with r²SCAN.", "The strongest bonds set the cubic forces' share, which says little of a loosely held atom.", "The carriers' medians are weighted by the heat that each mode carries, and that of the free path needn't be the product of the other two. These medians follow whichever modes still carry the heat, so more scattering can raise them.", "The carriers' speed along a direction is only its part that way, and the figures that name no direction are of the mean.", "Branches are counted from the lowest at each wavevector.", "The phonons' mesh has 162 wavevectors, and a listed mode's share of the heat is that of all its equivalent wavevectors together. The modes nearest Γ also stand for the longer waves that the mesh misses, so their shares, and those of the lowest frequencies, depend on the mesh.", "Tunnelling between branches is in the conductivity, and is left out of the shares of the heat and of the medians.", "An element's sites are numbered in the order in which the structure lists them.", "Wavevectors q are in the reciprocal axes of the conventional cell.", "The values leave out spin–orbit coupling.", "The remaining notes are on the crystal's structure and ground state.", "The gap in r²SCAN is typically 20 to 30% too narrow, by our tests."], "structure": {"cell": {"a": 12.41, "b": 5.129, "c": 16.137, "beta": 105.62}, "sites": [["Y", "8f", 0.1188, 0.2487, 0.0367], ["Te", "8f", 0.121, 0.2206, 0.6985], ["Te", "8f", 0.1287, 0.2194, 0.3744], ["O", "4e", 0, 0.652, 0.25], ["O", "8f", 0.0242, 0.0813, 0.5959], ["O", "8f", 0.0707, 0.3906, 0.4553], ["O", "8f", 0.1464, 0.4444, 0.1671], ["O", "8f", 0.2075, 0.0448, 0.9465], ["O", "8f", 0.2468, 0.0642, 0.6263]], "relaxed_in": "r²SCAN", "starting_structure": "a calculated one from the Materials Project"}, "values": {"conductivity_W_per_m_K": 2.6, "conductivity_by_axis_W_per_m_K": {"a": 3.2, "b": 2.7, "c": 2.4}, "principal_conductivities_W_per_m_K": [1.4, 2.7, 3.6], "isotopically_pure_conductivity_W_per_m_K": 2.6, "conductivity_in_100_nm_grains_W_per_m_K": 1.9, "conductivity_by_axis_within_one_100_nm_grain_W_per_m_K": {"a": 2.5, "b": 2.0, "c": 1.7}, "frequency_below_which_heat_is_carried_in_100_nm_grains_cm-1": {"50%": 52, "90%": 196}, "percent_of_heat_by_the_lowest_three_branches_in_100_nm_grains": 44, "lattice_thermal_diffusivity_mm2_per_s": 1.1, "isochoric_heat_capacity_MJ_per_m3_K": 2.25, "heat_carriers": {"median_free_path_nm": 28, "median_speed_km_per_s": 2.5, "median_lifetime_ps": 11, "percent_of_heat_capacity_that_carries_half_the_heat": 0.49}, "heat_carriers_along_the_best_direction": {"median_speed_km_per_s": 2.1, "median_lifetime_ps": 10, "percent_of_heat_capacity_that_carries_half_the_heat": 0.34}, "heat_carriers_along_the_worst_direction": {"median_speed_km_per_s": 1.6, "median_lifetime_ps": 13, "percent_of_heat_capacity_that_carries_half_the_heat": 0.29}, "frequency_below_which_heat_is_carried_cm-1": {"50%": 44, "90%": 145}, "percent_of_heat_by_frequency_cm-1": {"0 to 50": 58, "50 to 100": 26, "100 to 150": 6, "150 to 200": 3, "200 to 250": 2, "250 to 300": 1, "over 300": 4}, "percent_of_heat_by_branch": {"1": 15, "2": 19, "3": 20, "4": 9, "5": 11, "6": 5, "7 to 102": 21}, "modes_that_carry_the_most_heat": [{"branch": 3, "at": "q = (0, 0, 1/3)", "equivalent_wavevectors": 2, "frequency_cm-1": 27, "speed_km_per_s": 4.5, "lifetime_ps": 40, "percent_of_heat": 6.8}, {"branch": 3, "at": "q = (0, 1/9, 0)", "equivalent_wavevectors": 2, "frequency_cm-1": 33, "speed_km_per_s": 4.4, "lifetime_ps": 37, "percent_of_heat": 5.7}, {"branch": 5, "at": "q = (0, 1/9, 1/3)", "equivalent_wavevectors": 4, "frequency_cm-1": 44, "speed_km_per_s": 4.0, "lifetime_ps": 19, "percent_of_heat": 4.5}, {"branch": 2, "at": "q = (0, 1/9, 0)", "equivalent_wavevectors": 2, "frequency_cm-1": 22, "speed_km_per_s": 2.9, "lifetime_ps": 40, "percent_of_heat": 2.7}, {"branch": 2, "at": "q = (1/3, 0, −1/3)", "equivalent_wavevectors": 2, "frequency_cm-1": 32, "speed_km_per_s": 3.1, "lifetime_ps": 26, "percent_of_heat": 2.7}, {"branch": 2, "at": "q = (0, 0, 1/3)", "equivalent_wavevectors": 2, "frequency_cm-1": 19, "speed_km_per_s": 2.7, "lifetime_ps": 40, "percent_of_heat": 2.5}, {"branch": 1, "at": "q = (1/3, 0, −1/3)", "equivalent_wavevectors": 2, "frequency_cm-1": 26, "speed_km_per_s": 2.7, "lifetime_ps": 33, "percent_of_heat": 2.4}, {"branch": 1, "at": "q = (0, 0, 1/3)", "equivalent_wavevectors": 2, "frequency_cm-1": 18, "speed_km_per_s": 2.8, "lifetime_ps": 30, "percent_of_heat": 2.1}], "heat_capacity_weighted_anharmonic_linewidth_percent_of_frequency": 2.4, "cubic_forces_at_classical_thermal_displacements_percent_of_harmonic": 15, "four_phonon_percent_of_heat_carrying_phonons_scattering": 9, "tunnelling_percent_of_conductivity": 18}, "ground_state": {"method": "r²SCAN", "program": "dft", "energy_above_hull_meV_per_atom": 0, "magnetic_order": "none"}, "notes_on_the_results": {"notes": ["The direction of the lowest principal value lies 27° from the normal to a and b.", "The conductivity would be 9% higher without four-phonon scattering, and unchanged in the relaxation-time approximation.", "Our own correction for the longest sound waves, which phono3py's mesh samples poorly, gives 16% of the conductivity.", "The grains' walls are taken to scatter every phonon. The conductivity in grains includes 0.46 W/(m K) of tunnelling, which was calculated again with the walls' scattering added to the modes' widths. The values by axis within one grain include tunnelling.", "Tunnelling isn't calculated again for the mean values without four-phonon scattering and with one isotope of each element, but is held at 0.46 W/(m K).", "By the fitted force constants, the lowest optical mode at Γ is 43 cm⁻¹, moving the atoms mostly along b, with 51% of its kinetic energy on Te (30% on Te2 and 21% on Te1), 25% on O and 24% on Y; and the lowest mode of the waves that double the cell, at q = (0, 0, 1/2), is 26 cm⁻¹, with 59% of its kinetic energy on Te (31% on Te2 and 28% on Te1), 21% on Y and 20% on O. Under 40 cm⁻¹ the fit can be off by tens of cm⁻¹, and can hide a weak instability. A mode can be low because its atoms are heavy, so these shares needn't show which atom is held most loosely.", "A separate calculation of its harmonic spectrum, by frozen waves, found no imaginary mode at its own wavevectors."]}, "run_times": {"this_property": ["Drawing of randomly displaced supercells: 4 s on 4 vCPUs (Intel Xeon).", "r²SCAN single point, 74 runs: from 11 s (102 atoms, 2 k-points) to 45 s (170 atoms, 4 k-points) on 16 vCPUs (AMD EPYC), summing to 27 min.", "r²SCAN DFPT permittivity and Born charges with their ground state (34 atoms, 25 k-points, further k-points of its own for the field's response): 52 s on 16 vCPUs (AMD EPYC).", "phono3py and FourPhonon, phonon Boltzmann transport with three-phonon scattering and randomly sampled four-phonon processes, after a fit of force constants to given forces (34 atoms, 162 three-phonon q-points): 12 min on 16 vCPUs (Intel Xeon).", "Together these used 11 vCPU-hours."]}}